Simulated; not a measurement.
{"formula": "Zn2Si2SbAs3", "space_group": "C2", "property": "large polarons", "method": {"name": "r²SCAN, by Fröhlich's model and Feynman's solution of it, from the band masses, the Born charges and the vibrations at Γ", "program": "dft", "known_error": "In our tests on six simple semiconductors and halides, the electrons' coupling lay within 20% of the value that follows from measurements in five (listed by Devreese, arXiv:cond-mat/0004497) and was half of it in CuCl (whose measured phonon we took from memory), and holes, edges of d or f bands and compounds of Pb, Bi or Po weren't tested."}, "notes": ["Spin–orbit coupling is left out. Where an edge is made of the levels of Sb or As, other than s levels, it can change that carrier's mass severalfold, and the other values change with the mass.", "Masses are in electron masses, at the polar phonons' energy from each band edge, and α is the Fröhlich coupling. The model leaves out short-range forces, which can trap a carrier whatever its α.", "Here k is in the reciprocal vectors of the cell that is given."], "caution": "Some of these results are doubtful; see the notes after them.", "structure": {"cell": {"a": 12.498, "b": 5.71, "c": 5.738, "beta": 116.67}, "sites": [["Zn", "4c", 0.1306, 0, 0.8673], ["Si", "4c", 0.1291, 0.5255, 0.3906], ["Sb", "2a", 0, 0.2702, 0], ["As", "2b", 0, 0.755, 0.5], ["As", "4c", 0.2499, 0.2658, 0.7359]], "relaxed_in": "r²SCAN", "starting_structure": "a calculated one, made by putting other elements into a structure from the Materials Project or the Crystallography Open Database and relaxing it with the learned potential PET-OMat"}, "values": {"electron_frohlich_coupling": 0.07, "electron_polaron_binding_meV": 2.4, "electron_polaron_mass_m_e": 0.15, "hole_frohlich_coupling": 0.095, "hole_polaron_binding_meV": 3.1, "hole_polaron_mass_m_e": 0.26, "mean_longitudinal_polar_phonon_meV": 33}, "ground_state": {"method": "r²SCAN", "program": "dft", "energy_above_hull_meV_per_atom": 32, "magnetic_order": "none"}, "notes_on_the_results": {"notes": ["ε∞ is 12.06 and ε₀ is 13.5, and 1/ε∞ − 1/ε₀, as a mean over directions, is 0.00912. The longitudinal polar modes that screen most lie between 24 and 48 meV.", "Electrons, at Γ: the conductivity mass is 0.15, and α uses ⟨√m⟩² = 0.14. Summed over the polar modes, α is 0.07, and with a mean phonon of 33 meV the length √(ħ/2mω) is 28.4 Å. The polaron is bound by 2.4 meV, and its mass is 0.15. Another valley at the zone-boundary point k = (0.5, 0.5, −0.5), 0.13 eV further from the gap, is left out.", "Holes, at Γ: the conductivity mass is 0.25, and α uses ⟨√m⟩² = 0.25. Summed over the polar modes, α is 0.09, and with a mean phonon of 33 meV the length √(ħ/2mω) is 21.4 Å. The polaron is bound by 3.1 meV, and its mass is 0.26. With the band's anisotropy, the coupling adds to the polaron's mass, to first order, as α = 0.11 would in a round band. By direction and band, the masses run from about 0.075 to 0.65 or more, so one mass stands for them only roughly.", "Each band within 0.12 eV of an edge is calculated out to 0.4 Å⁻¹ from it, and interpolated smoothly between the calculated directions. The conductivity mass is from the carriers' mean squared speed in those bands, by Boltzmann's weights. Their kT is set to two fifths of the phonons' energy, so that a parabolic band's current would be carried at that energy.", "For the coupling and the range of masses, a band is taken as a parabola in each direction, which understates α and the polaron's mass where it flattens further out. Where it doesn't reach the phonons' energy, the parabola is fitted where it comes nearest to that, and is rough. In the coupling, a split-off band counts by its Boltzmann factor at 300 K, or is left out if it's over 0.04 eV away and flat in some direction. A polaron's mass is the conductivity mass times the factor that Feynman's whole solution gives for the ellipsoid that best fits its band.", "With so narrow a calculated gap, ε∞ and a light band's mass can be far off, and the polarons' values with them.", "The remaining notes are on the crystal's structure and ground state.", "Without spin–orbit coupling, a narrow gap in r²SCAN of a compound of Sb, Te, Hg or Tl can be too wide as well as too narrow."]}, "run_times": {"this_property": ["r²SCAN DFPT Γ-point phonons, permittivity and Born charges with their ground state (8 atoms, 128 k-points, 432-point k-mesh for the density and further k-points of its own for the field's response): 4.8 min on 16 vCPUs (AMD EPYC).", "r²SCAN single point with band energies, 3 runs (8 atoms, 48 k-points): from 10 s (bands at 8 k-points) to 24 s (bands at 105 k-points) on 4 vCPUs (AMD EPYC), summing to 44 s.", "Together these used 80 vCPU-minutes."]}}